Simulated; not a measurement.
{"series": "Cu adatoms at steps of Mg", "what_changes": "the step", "about": "These values are gathered from the members' own records, and the series may have further members that aren't given here. A pair of members is compared in the methods that have both. The methods disagree on it if two put it in opposite orders, each by more than any stated margin, and it's otherwise too close to tell if one is within that margin. Signs are counted likewise. A percentage is null where the mean size is within the margin. Agreement between methods doesn't show that they're right.", "quantities": [{"quantity": "barrier for hopping along the step's foot, in eV", "methods_and_checks": ["Plane-wave PAW in the DFT code. Sites and paths were searched on a learned potential that was corrected to each member's first method, and were converged in every semilocal one, while any hybrid's values are single points. The steps lie only four to six rows apart, and wider terraces weren't tried. That, the slab's thinness and its k-mesh can each move a small value by a large part of itself. A barrier for hopping is the highest saddle on the lowest route that was found from the adatom's lowest site to a copy of it, less that site's energy. Against 5 measured barriers along steps, r²SCAN+rVV10's median error is 35% (0.27 eV), and against 10 measured Ehrlich–Schwoebel barriers it is 0.15 eV (120% of their mean size), with 0.68 eV the worst. PBEsol's are 39% and 136%, and RPBE's 30% and 98%. Always guessing the median measured value would err by 18% and 0.05 eV (44%), so both miss our marks. It was noticed afterwards that one measured descent probably counts from a trap at the step's brink. Counted so, r²SCAN+rVV10's median error falls to 0.10 eV (85%), which still misses. Real steps have kinks, at which descent can be easier."], "members": [{"member": "a B step (with a triangular microfacet) of Mg(0001)", "note": "Its own record lists a doubt, and the adatom is only metastable on the surface.", "r²SCAN+rVV10": 0.255, "PBEsol": 0.26, "RPBE": 0.224}, {"member": "an A step (with a square microfacet) of Mg(0001)", "note": "Its own record lists a doubt, and the adatom is only metastable on the surface.", "r²SCAN+rVV10": 0.562, "PBEsol": 0.533, "RPBE": 0.451}], "agreement": {"margin": 0.02, "all methods": {"on_each_member's_sign": {"agree": 2, "disagree": 0}, "on_each_pair's_order": {"agree": 1, "disagree": 0}}, "PBEsol against r²SCAN+rVV10": {"on_each_member's_sign": {"agree": 2, "disagree": 0}, "on_each_pair's_order": {"agree": 1, "disagree": 0}, "mean_difference": -0.012, "mean_absolute_difference_as_percent_of_the_mean_size": 4.2, "mean_absolute_difference_in_changes_between_members_as_percent_of_their_mean_size": 11.1}, "RPBE against r²SCAN+rVV10": {"on_each_member's_sign": {"agree": 2, "disagree": 0}, "on_each_pair's_order": {"agree": 1, "disagree": 0}, "mean_difference": -0.071, "mean_absolute_difference_as_percent_of_the_mean_size": 17.4, "mean_absolute_difference_in_changes_between_members_as_percent_of_their_mean_size": 26.1}}}, {"quantity": "Ehrlich–Schwoebel barrier, by a hop, in eV", "methods_and_checks": ["Plane-wave PAW in the DFT code. Sites and paths were searched on a learned potential that was corrected to each member's first method, and were converged in every semilocal one, while any hybrid's values are single points. The steps lie only four to six rows apart, and wider terraces weren't tried. That, the slab's thinness and its k-mesh can each move a small value by a large part of itself. An Ehrlich–Schwoebel barrier is the descent's saddle less that of the terrace's hop. Against 5 measured barriers along steps, r²SCAN+rVV10's median error is 35% (0.27 eV), and against 10 measured Ehrlich–Schwoebel barriers it is 0.15 eV (120% of their mean size), with 0.68 eV the worst. PBEsol's are 39% and 136%, and RPBE's 30% and 98%. Always guessing the median measured value would err by 18% and 0.05 eV (44%), so both miss our marks. It was noticed afterwards that one measured descent probably counts from a trap at the step's brink. Counted so, r²SCAN+rVV10's median error falls to 0.10 eV (85%), which still misses. Real steps have kinks, at which descent can be easier."], "members": [{"member": "a B step (with a triangular microfacet) of Mg(0001)", "note": "Its own record lists a doubt, and the adatom is only metastable on the surface.", "r²SCAN+rVV10": 0.269, "PBEsol": 0.267, "RPBE": 0.107}, {"member": "an A step (with a square microfacet) of Mg(0001)", "note": "Its own record lists a doubt, and the adatom is only metastable on the surface.", "r²SCAN+rVV10": 0.257, "PBEsol": 0.258, "RPBE": 0.098}], "agreement": {"margin": 0.02, "all methods": {"on_each_member's_sign": {"agree": 2, "disagree": 0}, "on_each_pair's_order": {"agree": 0, "disagree": 0, "too_close_to_tell": 1}}, "PBEsol against r²SCAN+rVV10": {"on_each_member's_sign": {"agree": 2, "disagree": 0}, "on_each_pair's_order": {"agree": 0, "disagree": 0, "too_close_to_tell": 1}, "mean_difference": -0.0005, "mean_absolute_difference_as_percent_of_the_mean_size": 0.6, "mean_absolute_difference_in_changes_between_members_as_percent_of_their_mean_size": null}, "RPBE against r²SCAN+rVV10": {"on_each_member's_sign": {"agree": 2, "disagree": 0}, "on_each_pair's_order": {"agree": 0, "disagree": 0, "too_close_to_tell": 1}, "mean_difference": -0.161, "mean_absolute_difference_as_percent_of_the_mean_size": 61.0, "mean_absolute_difference_in_changes_between_members_as_percent_of_their_mean_size": null}}}, {"quantity": "Ehrlich–Schwoebel barrier, by exchange, in eV", "methods_and_checks": ["Plane-wave PAW in the DFT code. Sites and paths were searched on a learned potential that was corrected to each member's first method, and were converged in every semilocal one, while any hybrid's values are single points. The steps lie only four to six rows apart, and wider terraces weren't tried. That, the slab's thinness and its k-mesh can each move a small value by a large part of itself. An Ehrlich–Schwoebel barrier is the descent's saddle less that of the terrace's hop. Against 5 measured barriers along steps, r²SCAN+rVV10's median error is 35% (0.27 eV), and against 10 measured Ehrlich–Schwoebel barriers it is 0.15 eV (120% of their mean size), with 0.68 eV the worst. PBEsol's are 39% and 136%, and RPBE's 30% and 98%. Always guessing the median measured value would err by 18% and 0.05 eV (44%), so both miss our marks. It was noticed afterwards that one measured descent probably counts from a trap at the step's brink. Counted so, r²SCAN+rVV10's median error falls to 0.10 eV (85%), which still misses. Real steps have kinks, at which descent can be easier."], "members": [{"member": "a B step (with a triangular microfacet) of Mg(0001)", "note": "Its own record lists a doubt, and the adatom is only metastable on the surface.", "r²SCAN+rVV10": -0.131, "PBEsol": -0.115, "RPBE": -0.12}, {"member": "an A step (with a square microfacet) of Mg(0001)", "note": "Its own record lists a doubt, and the adatom is only metastable on the surface.", "r²SCAN+rVV10": -0.094, "PBEsol": -0.004, "RPBE": -0.097}], "agreement": {"margin": 0.02, "all methods": {"on_each_member's_sign": {"agree": 1, "disagree": 0, "too_close_to_tell": 1}, "on_each_pair's_order": {"agree": 1, "disagree": 0}}, "PBEsol against r²SCAN+rVV10": {"on_each_member's_sign": {"agree": 1, "disagree": 0, "too_close_to_tell": 1}, "on_each_pair's_order": {"agree": 1, "disagree": 0}, "mean_difference": 0.053, "mean_absolute_difference_as_percent_of_the_mean_size": 47.1, "mean_absolute_difference_in_changes_between_members_as_percent_of_their_mean_size": 200.0}, "RPBE against r²SCAN+rVV10": {"on_each_member's_sign": {"agree": 2, "disagree": 0}, "on_each_pair's_order": {"agree": 1, "disagree": 0}, "mean_difference": 0.004, "mean_absolute_difference_as_percent_of_the_mean_size": 6.2, "mean_absolute_difference_in_changes_between_members_as_percent_of_their_mean_size": 37.8}}}, {"quantity": "energy at the step's foot, from the terrace, in eV", "methods_and_checks": ["Plane-wave PAW in the DFT code. Sites and paths were searched on a learned potential that was corrected to each member's first method, and were converged in every semilocal one, while any hybrid's values are single points. The steps lie only four to six rows apart, and wider terraces weren't tried. That, the slab's thinness and its k-mesh can each move a small value by a large part of itself. It is negative where the step's foot binds the adatom more strongly than the terrace does. It wasn't checked against measurements."], "members": [{"member": "a B step (with a triangular microfacet) of Mg(0001)", "note": "Its own record lists a doubt, and the adatom is only metastable on the surface.", "r²SCAN+rVV10": -0.802, "PBEsol": -0.793, "RPBE": -0.627}, {"member": "an A step (with a square microfacet) of Mg(0001)", "note": "Its own record lists a doubt, and the adatom is only metastable on the surface.", "r²SCAN+rVV10": -0.847, "PBEsol": -0.839, "RPBE": -0.691}], "agreement": {"margin": 0.02, "all methods": {"on_each_member's_sign": {"agree": 2, "disagree": 0}, "on_each_pair's_order": {"agree": 1, "disagree": 0}}, "PBEsol against r²SCAN+rVV10": {"on_each_member's_sign": {"agree": 2, "disagree": 0}, "on_each_pair's_order": {"agree": 1, "disagree": 0}, "mean_difference": 0.0085, "mean_absolute_difference_as_percent_of_the_mean_size": 1.0, "mean_absolute_difference_in_changes_between_members_as_percent_of_their_mean_size": 2.2}, "RPBE against r²SCAN+rVV10": {"on_each_member's_sign": {"agree": 2, "disagree": 0}, "on_each_pair's_order": {"agree": 1, "disagree": 0}, "mean_difference": 0.166, "mean_absolute_difference_as_percent_of_the_mean_size": 20.1, "mean_absolute_difference_in_changes_between_members_as_percent_of_their_mean_size": 42.2}}}, {"quantity": "adsorption energy at the step's foot, in eV", "methods_and_checks": ["Plane-wave PAW in the DFT code. Sites and paths were searched on a learned potential that was corrected to each member's first method, and were converged in every semilocal one, while any hybrid's values are single points. The steps lie only four to six rows apart, and wider terraces weren't tried. That, the slab's thinness and its k-mesh can each move a small value by a large part of itself. An adsorption energy is from the clean slab and the free atom, and is negative where the atom binds. Against 26 measured adsorption energies of metal atoms, nearly all on metals, r²SCAN+rVV10's median error is 26% (0.53 eV; always guessing the measured median gives 15%), and it binds too strongly in 21. That misses our mark of 10%."], "members": [{"member": "a B step (with a triangular microfacet) of Mg(0001)", "note": "Its own record lists a doubt, and the adatom is only metastable on the surface.", "r²SCAN+rVV10": -3.47, "PBEsol": -3.508, "RPBE": -2.765}, {"member": "an A step (with a square microfacet) of Mg(0001)", "note": "Its own record lists a doubt, and the adatom is only metastable on the surface.", "r²SCAN+rVV10": -3.52, "PBEsol": -3.558, "RPBE": -2.812}], "agreement": {"margin": 0.02, "all methods": {"on_each_member's_sign": {"agree": 2, "disagree": 0}, "on_each_pair's_order": {"agree": 1, "disagree": 0}}, "PBEsol against r²SCAN+rVV10": {"on_each_member's_sign": {"agree": 2, "disagree": 0}, "on_each_pair's_order": {"agree": 1, "disagree": 0}, "mean_difference": -0.038, "mean_absolute_difference_as_percent_of_the_mean_size": 1.1, "mean_absolute_difference_in_changes_between_members_as_percent_of_their_mean_size": 0.0}, "RPBE against r²SCAN+rVV10": {"on_each_member's_sign": {"agree": 2, "disagree": 0}, "on_each_pair's_order": {"agree": 1, "disagree": 0}, "mean_difference": 0.707, "mean_absolute_difference_as_percent_of_the_mean_size": 20.2, "mean_absolute_difference_in_changes_between_members_as_percent_of_their_mean_size": 6.0}}}]}